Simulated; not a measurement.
{"formula": "Ta2Co2GaSb", "space_group": "I-42d", "property": "electronic permittivity and Born charges", "method": {"name": "HSE06 perturbation theory, with the ions held, on the structure from r²SCAN", "program": "dft", "known_error": "In our tests of HSE06 on 19 crystals without moments, the electronic permittivity was typically 2% from the measured one, and at worst 35% too low."}, "notes": ["The indices and the reflectance, at normal incidence, hold well below the gap and above the vibrations, and the polarisability is by Clausius and Mossotti's relation. A single permittivity is a mean over directions, and the single index and the reflectance follow from the mean electronic permittivity. The principal indices are listed lowest first, and the birefringence is their spread.", "Tensors have x along a and y in the plane of a and b, and a Born tensor is that of the atom at its site's listed position, with a row for each direction of the field.", "The structure's stability wasn't tested in HSE06.", "The values leave out spin–orbit coupling.", "The remaining notes are on the crystal's structure and ground state.", "In an intermetallic compound, boride, carbide or silicide of a transition metal, the gap in r²SCAN can be too wide as well as too narrow."], "caution": "Some of these results are doubtful; see the notes after them.", "values": {"electronic_permittivity": 18.0, "refractive_index": 4.24, "principal_refractive_indices": [4.243, 4.243, 4.248], "birefringence": 0.005, "reflectance_below_the_gap": 0.383, "electronic_polarisability_Å3_per_formula_unit": 19.8, "electronic_permittivity_tensor": [[18.0, 0, 0], [0, 18.0, 0], [0, 0, 18.0]], "born_charges_e": [{"site": "Ta", "mean": 4.05, "tensor": [[4.23, 0.46, 0], [0.48, 3.9, 0], [0, 0, 4.03]]}, {"site": "Co", "mean": -5.6, "tensor": [[-5.61, 0, 0], [0, -5.61, 0.06], [0, -0.21, -5.58]]}, {"site": "Ga", "mean": 1.2, "tensor": [[1.24, 0.1, 0], [-0.1, 1.24, 0], [0, 0, 1.11]]}, {"site": "Sb", "mean": 1.89, "tensor": [[1.85, -0.17, 0], [0.17, 1.85, 0], [0, 0, 1.98]]}]}, "structure": {"cell": {"a": 5.809, "c": 11.577}, "sites": [["Ta", "8c", 0, 0, 0.2428], ["Co", "8d", 0.2501, 0.25, 0.125], ["Ga", "4a", 0, 0, 0], ["Sb", "4b", 0, 0, 0.5]], "relaxed_in": "r²SCAN", "starting_structure": "a calculated one from the Open Quantum Materials Database"}, "ground_state": {"method": "r²SCAN", "program": "dft", "energy_above_hull_meV_per_atom": 0, "magnetic_order": "none"}, "notes_on_the_results": {"notes": ["Where the gap without exact exchange is narrow or closed, as it is here, HSE06's electronic permittivity can be far off."]}, "run_times": {"this_property": ["HSE06 single point (12 atoms, 75 k-points): 22 s on 16 vCPUs (Intel Xeon).", "HSE06 DFPT permittivity and Born charges with their ground state (12 atoms, 75 k-points, further k-points of its own for the field's response): 2.5 min on 32 vCPUs (Intel Xeon).", "Together these used 87 vCPU-minutes."]}}